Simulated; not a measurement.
{"formula": "CaZnIn4", "space_group": "Cmcm", "property": "Bader charges", "method": {"name": "r²SCAN, with Bader's analysis of the density", "program": "our DFT code", "known_error": "In our tests on over 100 crystals, our DFT code's and VASP's mean charges of an element differed by 0.01 e in the median, and by about 0.3 e at most, in perchlorates, where our DFT code's match a calculation with all the electrons."}, "notes": ["Sites are numbered by element in the order of the structure's list, and are given only where an element's atoms differ by 0.05 e or more.", "A Bader charge is not an oxidation state: in a salt it's usually smaller, and in an alloy it also counts how the atoms share the space.", "Our own script averages the atoms' charges, and gives any maximum of the density on a bond between two like atoms of a non-metal or metalloid to those atoms.", "Electrons between the atoms, as in an electride, count as an atom's unless the density has a maximum there."], "values": {"mean_charges_e": {"Ca": 1.37, "Zn": -0.32, "In": -0.26}, "charges_of_unlike_sites_e": {"In1": -0.29, "In2": -0.22, "In3": -0.27}, "mean_basin_volumes_Å3": {"Ca": 15.9, "Zn": 19.3, "In": 28.0}}, "structure": {"cell": {"a": 4.504, "b": 17.518, "c": 7.465}, "sites": [["Ca", "4c", 0, 0.3802, 0.25], ["Zn", "4c", 0, 0.7295, 0.25], ["In", "4a", 0, 0, 0], ["In", "4c", 0, 0.5675, 0.25], ["In", "8f", 0, 0.1787, 0.0476]], "relaxed_in": "r²SCAN", "starting_structure": "a calculated one from the Alexandria database"}, "ground_state": {"method": "r²SCAN", "program": "our DFT code", "energy_above_hull_meV_per_atom": 50, "magnetic_order": "none"}, "notes_on_the_results": {"notes": ["The remaining notes are on the crystal's structure and ground state.", "The crystal's relaxation began in space group C2/m with 12 atoms in the primitive cell, and ended within 0.03 Å of the higher symmetry of space group Cmcm."]}, "run_times": {"this_property": ["Our DFT code, r²SCAN single point with Bader charges (12 atoms, 360 k-points): 20 s on 16 vCPUs (AMD EPYC)."]}}